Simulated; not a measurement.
{"material": "amorphous SiO₂/largely crystalline HfO₂ with an oxide layer of 50% Eu and 50% Nb", "family": "dipole layers between amorphous silica and largely crystalline hafnia", "design": {"dopant": "Eu", "codopant": "Nb", "share": 50}, "added_cations_1e14_per_cm2": {"Eu": 3.63, "Nb": 3.63}, "method": "Learned potentials made this structure. NEP89 quenched the two films, and PET-MAD relaxed them, and then, with every mass set to 25 u, melted the middle of the stack at 5000 K, held it at 3200 K for 4.5 ps, cooled it to 1400 K in 9 ps and then to 100 K, and relaxed it. r²SCAN in VASP at 420 eV (PAW, Γ point, dipole correction) then relaxed it for up to 12 steps, towards 0.12 eV/Å. Atoms tagged 0 stayed where the potentials put them, and those tagged 2 moved as one body. A threshold shift is the vacuum step of a blank, which is the same stack with a layer of HfO₂, less this stack's. The learned potential is poor for open 4f shells, so it melted Y in place of Eu, and only the DFT relaxation tells the two apart. There Eu is trivalent, with its 4f electrons held in the core, so their levels are left out of the gap. Our DFT code has no PAW file of Eu, Gd or Yb with 4f in the core, so VASP calculated these cells. The undoped ones are our DFT code's.", "check_against_measurements": "This method missed its check: for six elements, differences between mean shifts were 0.32 V off, where 0.25 was allowed and predicting no change gives 0.44. That supports a large change's direction, and not its size. The other quantities are unchecked. No measured shift was compared for Eu. No measured shift was compared for Nb.", "limits": "There is no silicon channel, gate metal or fixed charge, and the layer was put at the interface by hand. The potentials have no explicit long-range electrostatics. PET-MAD's energies favour large dipoles more than r²SCAN's do, so it probably exaggerates differences between layers. The slab's free faces can set its gap. The melt's height is fixed by an assumed volume for each oxide, which the added thickness mostly repeats.", "note": "This is one small glass. Its step scatters from glass to glass by 0.6 to 1.2 V, depending on the layer, so only the mean of many is a prediction. A state's shares are of its weight inside VASP's PAW spheres, and another division would give other shares.", "zero_of_the_shifts": "The blank only adds HfO₂ to HfO₂, which should shift nothing, yet its vacuum step lies 0.26 ± 0.05 V from that of the stack with no layer, for an unknown cause. So the zero of these shifts is unsure by about that much, and those from the blank were mostly more negative than the measured ones. This layer's mean shift is negative from the blank and positive from the stack with no layer, so the calculation doesn't show which way it moves a threshold.", "threshold_shift_of_all_cells_V": {"mean": -0.213, "standard_error": 0.067, "cells": 127, "mean_from_the_stack_with_no_layer": 0.052}, "r2SCAN": {"vacuum_step_hafnia_less_silica_eV": -1.071, "slab_gap_eV": 2.829, "highest_filled_state_shares": {"Si": 0.0, "O": 0.9, "Hf": 0.06, "Nb": 0.01, "Eu": 0.02}, "lowest_empty_state_shares": {"Si": 0.0, "O": 0.15, "Hf": 0.08, "Nb": 0.77, "Eu": 0.0}, "threshold_shift_V": -0.708, "largest_force_left_eV_per_angstrom": 0.195, "dopants": {"Eu": {"effective_coordination_number": 4.8, "oxygen_bond_angstrom": 2.294, "share_of_its_oxygens_on_Si": 0.56, "share_of_its_oxygens_on_Hf": 0.44}, "Nb": {"effective_coordination_number": 5.11, "oxygen_bond_angstrom": 1.976, "share_of_its_oxygens_on_Si": 0.19, "share_of_its_oxygens_on_Hf": 0.76}}, "Si_O_Si_bridges": 42, "oxygens_on_one_Si": 12, "O_O_bonds": 0}, "structure_from_the_learned_potentials": {"cell_angstrom": [10.5, 10.5, 30.0], "elements": "Si O O Si O O O O O O O O O O Si O O O O Si O Si O Si O O O Si O O Si O Si Si O O O O O Si O O Si Si Si Si Si O O O O O O Si Si O O O Si Si Si Si O O O O O O Si Si O O O O O Hf O O Hf Hf O O O Hf Hf O Hf O Hf O O Hf O O O O O O O O O O Hf Hf O Hf O Hf Hf Hf O O Hf O O O O O O O O Hf O O O O O O Hf O O Hf O Hf Hf O Hf O Hf Hf Hf O O O Nb Eu Eu O O O O O O O O Nb Eu Eu O O O Nb O O O Nb O O", "tags": "011000001100101101111111010100100110011011101011111001101100001100000110122221121212221222111222221221211121111121112211121121211222111122212122111111111111111111111111", "positions_angstrom": [[5.218, 5.362, 8.172], [6.116, 4.29, 12.332], [8.078, 3.725, 9.494], [4.324, 3.213, 6.283], [1.137, 1.319, 6.098], [6.629, 0.207, 6.301], [0.399, 10.289, 8.253], [4.559, 6.758, 7.613], [1.723, 3.722, 10.525], [2.728, 0.844, 12.613], [2.836, 3.386, 5.641], [2.194, 7.564, 6.828], [0.817, 8.458, 10.272], [7.838, 1.337, 8.418], [1.328, 2.511, 9.479], [6.821, 3.131, 17.241], [4.456, 1.588, 6.411], [8.931, 9.379, 9.619], [5.475, 5.272, 9.742], [9.878, 2.656, 15.77], [3.985, 2.581, 11.161], [4.668, 9.575, 9.498], [4.305, 10.354, 10.838], [1.386, 4.17, 14.188], [0.028, 6.51, 5.68], [10.024, 9.964, 11.968], [10.154, 7.907, 7.834], [0.596, 8.719, 11.871], [5.563, 3.87, 5.407], [4.366, 4.037, 7.705], [3.287, 1.081, 11.169], [4.326, 9.26, 6.46], [7.028, 4.199, 6.108], [8.72, 5.241, 9.213], [10.214, 7.49, 12.484], [3.38, 8.829, 8.825], [7.637, 2.713, 6.317], [5.865, 8.484, 9.622], [2.062, 5.165, 15.156], [1.472, 2.885, 6.377], [3.739, 5.226, 11.576], [7.576, 8.846, 11.579], [6.884, 7.678, 10.558], [0.607, 7.782, 6.51], [2.982, 3.798, 11.565], [0.201, 0.11, 6.631], [8.652, 10.043, 11.075], [7.805, 6.617, 9.659], [3.57, 0.624, 16.532], [10.411, 3.292, 17.206], [4.416, 8.664, 13.861], [1.792, 2.91, 7.969], [9.182, 0.542, 6.32], [5.368, 5.302, 11.378], [8.595, 2.152, 9.596], [9.522, 5.233, 7.73], [2.478, 3.552, 13.113], [2.127, 1.19, 9.999], [10.381, 8.952, 9.066], [7.81, 1.194, 6.816], [5.103, 0.162, 6.853], [3.623, 8.076, 7.399], [10.214, 2.276, 9.501], [8.259, 1.124, 10.884], [5.194, 0.178, 8.46], [0.514, 9.245, 5.796], [6.644, 5.122, 7.404], [0.252, 3.848, 5.904], [9.777, 5.136, 6.142], [2.816, 8.769, 14.015], [0.174, 4.734, 13.269], [8.309, 4.967, 5.421], [0.192, 9.106, 17.291], [5.4, 8.457, 22.769], [5.402, 5.738, 22.584], [1.904, 6.992, 24.166], [1.903, 5.739, 22.584], [5.602, 5.973, 15.071], [7.123, 8.602, 19.438], [5.398, 1.737, 24.158], [7.204, 7.168, 20.86], [3.649, 0.444, 24.522], [3.629, 9.854, 20.941], [7.15, 9.575, 23.055], [0.151, 4.33, 23.072], [1.898, 3.212, 22.776], [3.607, 3.493, 19.027], [7.147, 2.884, 24.592], [8.897, 1.737, 24.16], [8.9, 3.215, 22.779], [5.52, 4.482, 19.167], [1.99, 0.747, 20.406], [5.57, 7.321, 18.974], [7.15, 8.139, 24.588], [1.894, 0.488, 22.571], [8.904, 5.743, 22.59], [8.897, 0.49, 22.571], [1.902, 8.459, 22.768], [0.104, 9.78, 20.672], [0.148, 2.884, 24.593], [5.399, 0.486, 22.57], [2.34, 7.813, 15.25], [3.65, 4.327, 23.064], [3.814, 8.534, 19.273], [0.027, 4.519, 20.805], [5.457, 5.946, 20.518], [3.652, 8.14, 24.587], [1.859, 5.984, 20.491], [2.258, 9.462, 16.675], [8.874, 5.984, 20.488], [3.789, 4.144, 17.22], [3.592, 4.623, 20.868], [5.401, 6.991, 24.167], [5.105, 2.442, 14.961], [1.748, 7.461, 18.979], [4.961, 1.944, 18.707], [7.147, 0.442, 24.527], [3.654, 5.695, 24.539], [7.026, 1.94, 20.379], [5.446, 9.829, 19.095], [8.684, 3.419, 15.033], [3.651, 9.575, 23.051], [8.524, 4.89, 18.799], [0.205, 1.808, 20.587], [7.151, 5.696, 24.545], [8.953, 7.597, 18.982], [8.901, 8.462, 22.777], [1.724, 4.672, 18.971], [8.823, 0.842, 20.379], [5.401, 3.211, 22.773], [0.158, 5.696, 24.548], [1.897, 1.737, 24.159], [7.228, 4.622, 20.976], [5.284, 0.832, 20.447], [5.396, 1.574, 16.757], [3.651, 7.072, 20.65], [0.152, 9.577, 23.053], [0.146, 0.442, 24.528], [8.903, 6.994, 24.173], [8.633, 10.006, 16.549], [7.15, 4.329, 23.07], [0.118, 7.102, 20.741], [3.648, 2.885, 24.588], [0.155, 8.14, 24.586], [9.51, 5.809, 12.369], [2.994, 1.627, 14.544], [6.623, 4.07, 14.492], [0.843, 2.772, 14.875], [7.226, 9.917, 20.966], [8.581, 10.08, 18.735], [6.835, 0.294, 16.642], [2.155, 9.93, 18.825], [3.578, 1.911, 20.738], [1.876, 2.176, 18.818], [8.972, 2.402, 19.059], [0.312, 3.244, 19.078], [6.419, 7.715, 14.065], [3.681, 6.092, 16.191], [9.647, 1.054, 15.897], [9.717, 5.345, 10.523], [7.997, 5.972, 13.325], [7.248, 3.521, 18.989], [5.994, 6.844, 11.672], [7.949, 8.676, 15.304], [2.005, 8.625, 12.59], [0.177, 8.515, 19.179], [2.131, 10.12, 14.724], [3.662, 8.2, 17.301]]}, "structure_after_r2SCAN": {"cell_angstrom": [10.5, 10.5, 30.0], "elements": "Si O O Si O O O O O O O O O O Si O O O O Si O Si O Si O O O Si O O Si O Si Si O O O O O Si O O Si Si Si Si Si O O O O O O Si Si O O O Si Si Si Si O O O O O O Si Si O O O O O Hf O O Hf Hf O O O Hf Hf O Hf O Hf O O Hf O O O O O O O O O O Hf Hf O Hf O Hf Hf Hf O O Hf O O O O O O O O Hf O O O O O O Hf O O Hf O Hf Hf O Hf O Hf Hf Hf O O O Nb Eu Eu O O O O O O O O Nb Eu Eu O O O Nb O O O Nb O O", "tags": "011000001100101101111111010100100110011011101011111001101100001100000110122221121212221222111222221221211121111121112211121121211222111122212122111111111111111111111111", "positions_angstrom": [[5.218, 5.362, 8.172], [6.125, 4.256, 12.301], [8.096, 3.731, 9.517], [4.324, 3.213, 6.283], [1.137, 1.319, 6.098], [6.629, 0.207, 6.301], [0.399, 10.289, 8.253], [4.559, 6.758, 7.613], [1.732, 3.711, 10.534], [2.708, 0.854, 12.62], [2.836, 3.386, 5.641], [2.194, 7.564, 6.828], [0.807, 8.436, 10.264], [7.838, 1.337, 8.418], [1.328, 2.507, 9.481], [6.797, 2.99, 17.095], [4.456, 1.588, 6.411], [8.935, 9.389, 9.618], [5.471, 5.259, 9.734], [9.878, 2.518, 15.685], [3.989, 2.573, 11.16], [4.665, 9.58, 9.503], [4.303, 10.363, 10.838], [1.33, 4.088, 14.148], [0.028, 6.51, 5.68], [10.032, 9.945, 11.965], [10.154, 7.907, 7.834], [0.626, 8.717, 11.863], [5.563, 3.87, 5.407], [4.366, 4.037, 7.705], [3.279, 1.077, 11.18], [4.326, 9.26, 6.46], [7.028, 4.199, 6.108], [8.725, 5.249, 9.207], [10.313, 7.48, 12.541], [3.38, 8.829, 8.825], [7.637, 2.713, 6.317], [5.86, 8.488, 9.631], [1.866, 5.127, 15.163], [1.472, 2.885, 6.377], [3.75, 5.221, 11.579], [7.586, 8.829, 11.572], [6.882, 7.671, 10.549], [0.607, 7.782, 6.51], [2.992, 3.791, 11.574], [0.201, 0.11, 6.631], [8.655, 10.039, 11.081], [7.787, 6.616, 9.64], [3.64, 0.41, 16.542], [10.342, 3.192, 17.117], [4.448, 8.785, 13.81], [1.792, 2.91, 7.969], [9.182, 0.542, 6.32], [5.379, 5.283, 11.369], [8.593, 2.149, 9.604], [9.522, 5.233, 7.73], [2.524, 3.569, 13.134], [2.127, 1.186, 10.002], [10.381, 8.952, 9.066], [7.81, 1.194, 6.816], [5.103, 0.162, 6.853], [3.623, 8.076, 7.399], [10.215, 2.265, 9.501], [8.262, 1.123, 10.896], [5.194, 0.178, 8.46], [0.514, 9.245, 5.796], [6.644, 5.122, 7.404], [0.252, 3.848, 5.904], [9.777, 5.136, 6.142], [2.846, 8.793, 13.945], [0.141, 4.56, 13.162], [8.309, 4.967, 5.421], [0.161, 8.915, 17.184], [5.291, 8.26, 22.646], [5.292, 5.541, 22.462], [1.794, 6.795, 24.044], [1.794, 5.542, 22.462], [5.534, 5.884, 15.042], [7.014, 8.389, 19.317], [5.289, 1.54, 24.035], [7.093, 6.964, 20.724], [3.539, 0.247, 24.4], [3.522, 9.681, 20.848], [7.04, 9.378, 22.932], [0.042, 4.132, 22.95], [1.788, 3.015, 22.653], [3.517, 3.27, 18.902], [7.038, 2.687, 24.47], [8.788, 1.54, 24.038], [8.791, 3.018, 22.657], [5.394, 4.364, 18.991], [1.894, 0.569, 20.297], [5.442, 7.144, 18.885], [7.04, 7.942, 24.466], [1.784, 0.291, 22.449], [8.795, 5.546, 22.468], [8.788, 0.293, 22.449], [1.793, 8.262, 22.646], [0.037, 9.583, 20.613], [0.039, 2.686, 24.471], [5.289, 0.289, 22.448], [2.402, 7.746, 15.112], [3.541, 4.13, 22.942], [3.7, 8.359, 19.214], [-0.059, 4.325, 20.706], [5.329, 5.754, 20.405], [3.543, 7.943, 24.465], [1.778, 5.8, 20.378], [2.231, 9.319, 16.614], [8.75, 5.765, 20.378], [3.699, 3.708, 17.018], [3.517, 4.428, 20.752], [5.292, 6.794, 24.045], [5.23, 2.153, 14.896], [1.667, 7.314, 18.93], [5.079, 1.831, 18.67], [7.038, 0.245, 24.405], [3.544, 5.498, 24.417], [6.978, 1.719, 20.354], [5.344, 9.64, 19.016], [8.705, 3.271, 14.921], [3.542, 9.378, 22.928], [8.53, 4.565, 18.774], [0.092, 1.611, 20.506], [7.042, 5.498, 24.422], [8.808, 7.304, 18.839], [8.792, 8.264, 22.654], [1.698, 4.51, 18.863], [8.754, 0.613, 20.3], [5.292, 3.014, 22.65], [0.049, 5.499, 24.425], [1.788, 1.54, 24.037], [7.079, 4.423, 20.854], [5.214, 0.623, 20.36], [5.45, 1.338, 16.72], [3.548, 6.886, 20.57], [0.043, 9.38, 22.93], [0.036, 0.245, 24.405], [8.794, 6.797, 24.05], [8.73, 9.849, 16.509], [7.041, 4.132, 22.947], [-0.017, 6.875, 20.621], [3.539, 2.688, 24.466], [0.046, 7.943, 24.464], [9.549, 5.803, 12.35], [3.019, 1.609, 14.612], [6.618, 3.929, 14.505], [0.835, 2.669, 14.819], [7.13, 9.698, 20.842], [8.646, 9.77, 18.708], [6.914, 0.087, 16.763], [2.116, 9.802, 18.718], [3.508, 1.716, 20.554], [1.762, 2.0, 18.738], [8.866, 2.069, 18.888], [0.156, 3.071, 19.011], [6.393, 7.68, 14.056], [3.602, 5.911, 16.184], [9.684, 0.913, 15.83], [9.756, 5.404, 10.474], [8.009, 5.941, 13.288], [7.108, 3.254, 18.921], [5.997, 6.825, 11.656], [8.024, 8.571, 15.265], [2.072, 8.672, 12.505], [0.0, 8.304, 19.106], [2.086, 10.069, 14.72], [3.569, 8.015, 17.257]]}, "run_times": ["melt and quench of 2 cells with the learned potential PET-MAD, 64 runs (168 atoms): 2,501 to 6,194 s each on 4 vCPUs (AMD EPYC, Intel Xeon).", "r²SCAN relaxation in VASP, 128 runs (168 atoms): 1,434 to 18,487 s each on 16 vCPUs (AMD EPYC, Intel Xeon).", "HSE06 single point in VASP, 4 runs (168 atoms): 1,682 to 2,807 s each on 16 vCPUs (AMD EPYC, Intel Xeon)."]}